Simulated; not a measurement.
{"formula": "V5W4Mn", "space_group": "P4/mmm", "property": "magnetocrystalline anisotropy and orbital moments", "method": {"name": "r²SCAN with spin–orbit coupling, in the projected form, by second variation, summed by tetrahedra", "program": "dft", "known_error": "On 20 ferromagnetic metals in our tests, given their measured structures and orders, it had the measured easy direction for 16 and the anisotropy constant within a factor of two for 10, but another order can reverse its sign. r²SCAN has no unique form for spins that can tilt. On 60 random magnets with small cells, in the DFT code but with smearing, older PAW data and coarser k-meshes, the spin–orbit part in its multicollinear form, which we trust less, differed from the projected form's by a median of 21%, and had the other sign for 6. In the projected form, second variation came within 10% of self-consistent runs for 56 of the 58 of those that had both."}, "notes": ["With so heavy an element, second variation can be a third off a self-consistent result.", "The anisotropy is for 0 K, and includes the dipolar energy. We haven't tested the orbital moments against measurements.", "The remaining notes are on the crystal's structure and ground state.", "r²SCAN can give a metal moments that are too large, or that the real one lacks, and can choose the wrong order."], "structure": {"cell": {"a": 3.052, "c": 15.271}, "sites": [["V", "1a", 0, 0, 0], ["V", "2g", 0, 0, 0.202], ["V", "2g", 0, 0, 0.4028], ["W", "2h", 0.5, 0.5, 0.1008], ["W", "2h", 0.5, 0.5, 0.3027], ["Mn", "1d", 0.5, 0.5, 0.5]], "relaxed_in": "r²SCAN", "starting_structure": "a calculated one from the Alexandria database"}, "values": {"anisotropy_constant_MJ_per_m3": -0.36, "anisotropy_energy_meV_per_magnetic_atom": -0.11, "easy_plane_at_right_angles_to": "c", "direction_is_clear_of_the_k_point_error": true, "orbital_moments_μB": {"spins along c": {"V1": -0.007, "V2": -0.01, "V3": -0.06, "W1": -0.007, "W2": -0.014, "Mn": 0.013}, "spins along [110]": {"V1": -0.01, "V2": -0.006, "V3": -0.06, "W1": -0.002, "W2": -0.016, "Mn": 0.018}}}, "ground_state": {"method": "r²SCAN", "program": "dft", "energy_above_hull_meV_per_atom": 26, "magnetic_order": "ferrimagnetic"}, "notes_on_the_results": {"notes": ["In the calculated order, spins are opposed in all of the Mn–V3 pairs at 2.62 Å and in none of the V3–V3 pairs at 2.97 Å. An element's sites are numbered as they come in the structure. The real crystal's pattern can be another.", "Spin–orbit coupling is added to the collinear state by second variation. In r²SCAN the spin moments within atomic spheres are V1 0.08, V2 0.08, V3 −1.29, W1 −0.05, W2 0.15, Mn 2.81 μB. The magnetic atoms are taken to be those of V3 and Mn.", "The spins lie in the plane at right angles to c. Along c they cost 0.107 meV per magnetic atom more, so K = −0.363 MJ/m³, to within about 0.154 from the k-points and how they are summed.", "In meV per magnetic atom, the energy along [110] less that along c is made of −0.118 from spin–orbit coupling in second variation with smearing, +0.021 from removing the smearing and −0.011 from the dipolar fields between the atoms (without a sample's shape). Half the change in each element's spin–orbit energy is V −0.055, W −0.179, Mn +0.040. That splits what two elements cause together equally between them, and would add up to the first part if second order were exact. Here the shares add up to −0.194, which is far from it, so they are at best a rough guide to which element causes the anisotropy.", "Orbital moments are means over a site's atoms, projected on orthogonalised (Löwdin) atomic orbitals, in second variation, and positive where parallel to the atom's spin.", "The dipolar part is summed over the spin density of the run without spin–orbit coupling. It leaves out each atom's field on itself, taking an atom to be all the points that lie nearest to it. With touching spheres as the atoms, it would be −0.010 meV per magnetic atom, in place of −0.011.", "In its projected form, r²SCAN sees the spin density only along the direction that is being tested, so a tilt of the spins away from that direction has no exchange field.", "By the DFT code's own check, second variation's spin–orbit part may be off even in sign, through terms of higher order in the coupling or too coarse a k-mesh.", "The finest k-mesh has 7,776 points. The directions' energies are summed on it by tetrahedra, which have no smearing but converge more slowly with the k-mesh. The density, the spin and orbital moments and the elements' shares have a Gaussian smearing of 0.1 eV. The PAW data and the cutoff, of 528 eV, are the defaults of the DFT code."]}, "run_times": {"this_property": ["r²SCAN single point (10 atoms, 288 k-points, spin-polarised): 19 s on 4 vCPUs (Intel Xeon).", "NumPy and SciPy, dipolar sum over the spin density: 5 s on 4 vCPUs (Intel Xeon).", "r²SCAN single point with force-theorem magnetic anisotropy, continued from the converged state, 2 runs (10 atoms, 288 k-points, spin-polarised): 3.8 min (2,304-point k-mesh for the non-self-consistent bands) and 7.4 min (7,776-point k-mesh for the non-self-consistent bands) on 4 vCPUs (Intel Xeon).", "Together these used 46 vCPU-minutes."]}}